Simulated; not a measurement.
{"formula": "Ti6FeZn2", "space_group": "P-62m", "property": "magnetic ground state among collinear orders", "method": {"name": "r²SCAN", "program": "dft", "known_error": "On metals of V to Ni other than oxides and halides in our tests, it told rightly whether a magnet has a net moment or is an antiferromagnet in 82 of 96, made strong magnets' net moments 14% too large on average, and gave moments to 13 of 22 that have no magnetic order. Its competing phases and elements may have used any of our builds. Put on one zero, their energies agreed within 0.13 meV per atom in nine of ten, but about one magnetic run in fifty ended in another state."}, "notes": ["The moments are spins alone, and a site's is that within a sphere whose radius is about 0.4 of its atom's shortest bond.", "A label such as Ti1 counts that element's sites, in the structure's order.", "r²SCAN puts the magnetic metals Cr, Fe and Co too low in energy beside many of their compounds, so one that has been made can seem unstable, most of all where that element is among its competing phases.", "Plain r²SCAN's moments in the antiferromagnetic metals that we tested were about right where the measured ones are large, but 1 to 2 μB too high where those are about 2 μB or less. Plain r²SCAN also gives moments, small or large, to many metals that have no magnetic order."], "caution": "Some of these results are doubtful; see the notes after them.", "values": {"magnetic_order": "antiferromagnetic", "kind_of_order_is_decided_in_this_method": true, "net_moment_μB_per_formula_unit": 0.0, "site_moments_μB": {"Ti1": [0.12, -0.12, 0.0], "Ti2": [0.36, -0.36, 0.31, -0.31], "Fe": [1.11, -1.11]}, "list_of_orders": [{"order": "the ground state's order (spins opposed in none of the Fe–Fe pairs at 3.03 Å and 2/3 at 7.36 Å)", "energy_meV_per_magnetic_atom": -2.2}, {"order": "spins opposed in none of the Fe–Fe pairs at 3.03 Å and 1/3 at 7.36 Å", "energy_meV_per_magnetic_atom": -1.9}, {"order": "parallel spins on Fe", "energy_meV_per_magnetic_atom": 0}, {"order": "spins opposed in half of the Fe–Fe pairs at 3.03 Å and none at 7.36 Å (0.2 μB on Fe)", "energy_meV_per_magnetic_atom": 21}]}, "structure": {"cell": {"a": 7.357, "c": 3.04}, "sites": [["Ti", "3f", 0.3898, 0, 0], ["Ti", "3g", 0.747, 0, 0.5], ["Fe", "1a", 0, 0, 0], ["Zn", "2d", "1/3", "2/3", 0.5]], "relaxed_in": "r²SCAN", "starting_structure": "a calculated one from the Alexandria database"}, "ground_state": {"method": "r²SCAN", "program": "dft", "energy_above_hull_meV_per_atom": 83}, "notes_on_the_results": {"notes": ["By their coarse meshes of k-points, the list's energies can be several meV off.", "Spins are parallel out to 6.08 Å, and opposed in 2/3 of the Fe–Fe pairs at 7.36 Å and in 2/3 at 7.96 Å. The spins form alternating (100) layers, 6.4 Å apart.", "This is the lowest state found from 12 collinear starts. The list's distances and energies, per Fe, are from rougher runs with fewer k-points, on the structure relaxed from parallel spins. With the two compared states relaxed and with the full k-points, this state lies 5.9 meV per Fe below the state whose large Fe spins are parallel. The list leaves out the state without moments, which lies at +21."]}}